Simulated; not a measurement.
{"formula": "MgMnTi(PO4)3", "space_group": "Cc", "property": "infrared spectrum", "method": {"name": "PBEsol+U (U = 3.9 eV on Mn), from the harmonic vibrations at Γ and the Born charges", "program": "dft", "known_error": "In our tests of r²SCAN on 200 measured infrared and Raman lines of 41 crystals, half of the frequencies were within 1.6% and nine in ten within 7%, soft ones worst, but no intensity was compared with a measurement; none of those tests was in PBEsol+U."}, "notes": ["By symmetry, the optical modes are 52A′ + 53A″, seen in both Raman and infrared spectra.", "The lines are at their harmonic, transverse frequencies. Stability away from Γ wasn't calculated. Only some are described one by one, mostly the strongest. Intensities are areas, averaged over directions and for a mole of the formula as it's written. A relative one has the largest as 100. Brackets give the direction of the field that is absorbed. Only the main shares of the kinetic energy are given. A line with no motion named may still stretch bonds.", "The remaining notes are on the crystal's structure and ground state.", "In our tests on oxides, the gap in r²SCAN with a U missed measured ones by 0.5 eV on average, and was about as often too wide as too narrow.", "r²SCAN+U can choose the wrong magnetic order, or give one to a crystal that really has none.", "With a U, an order of the d orbitals can distort a crystal far more than it really does."], "caution": "Some of these results are doubtful; see the notes after them.", "structure": {"cell": {"a": 14.427, "b": 8.514, "c": 8.526, "beta": 124.41}, "sites": [["Mg", "4a", 0, 0.2475, 0], ["Mn", "4a", 0.1426, 0.2547, 0.8612], ["Ti", "4a", 0.3545, 0.2483, 0.6469], ["P", "4a", 0.0993, 0.399, 0.4526], ["P", "4a", 0.2462, 0.041, 0.2594], ["P", "4a", 0.3966, 0.3978, 0.0476], ["O", "4a", 0.0139, 0.3251, 0.2549], ["O", "4a", 0.083, 0.3487, 0.6028], ["O", "4a", 0.0831, 0.4201, 0.9356], ["O", "4a", 0.1525, 0.143, 0.1051], ["O", "4a", 0.1978, 0.0645, 0.8388], ["O", "4a", 0.2153, 0.3488, 0.4998], ["O", "4a", 0.2845, 0.3553, 0.0116], ["O", "4a", 0.3045, 0.0621, 0.6891], ["O", "4a", 0.3417, 0.1462, 0.4166], ["O", "4a", 0.4033, 0.3423, 0.8817], ["O", "4a", 0.4152, 0.4222, 0.5582], ["O", "4a", 0.4857, 0.3259, 0.2422]], "relaxed_in": "r²SCAN+U (U = 1.7 eV on Mn and 1.4 eV on Ti)", "starting_structure": "a calculated one from the Materials Project"}, "values": {"infrared_active_lines": 105, "strongest_line_cm-1": 894, "its_intensity_km_per_mol": 2079, "total_intensity_km_per_mol": 21486, "highest_polar_longitudinal_frequency_cm-1": 1236, "lines": [{"frequency_cm-1": 84, "symmetry": "A″ (∥ b)", "relative_intensity": 0, "raman_active": true, "kinetic_energy": "O 93%", "motion": "turns PO₄ groups"}, {"frequency_cm-1": 330, "symmetry": "A′ (⊥ b)", "relative_intensity": 55, "raman_active": true, "kinetic_energy": "O 62%, Ti 24%"}, {"frequency_cm-1": 364, "symmetry": "A′ (⊥ b)", "relative_intensity": 71, "raman_active": true, "kinetic_energy": "O 60%, Ti 16%, Mn 15%"}, {"frequency_cm-1": 894, "symmetry": "A″ (∥ b)", "relative_intensity": 100, "raman_active": true, "kinetic_energy": "O 61%, P 38%", "motion": "stretches P–O antisymmetrically"}, {"frequency_cm-1": 897, "symmetry": "A′ (⊥ b)", "relative_intensity": 51, "raman_active": true, "kinetic_energy": "O 64%, P 35%", "motion": "stretches P–O antisymmetrically"}, {"frequency_cm-1": 910, "symmetry": "A′ (⊥ b)", "relative_intensity": 78, "raman_active": true, "kinetic_energy": "O 65%, P 35%", "motion": "stretches P–O antisymmetrically"}, {"frequency_cm-1": 928, "symmetry": "A″ (∥ b)", "relative_intensity": 37, "raman_active": true, "kinetic_energy": "O 59%, P 40%", "motion": "stretches P–O antisymmetrically"}, {"frequency_cm-1": 953, "symmetry": "A′ (⊥ b)", "relative_intensity": 82, "raman_active": true, "kinetic_energy": "O 68%, P 32%", "motion": "stretches P–O antisymmetrically"}, {"frequency_cm-1": 1184, "symmetry": "A′ (⊥ b)", "relative_intensity": 65, "raman_active": true, "kinetic_energy": "O 65%, P 35%", "motion": "stretches P–O antisymmetrically"}, {"frequency_cm-1": 1186, "symmetry": "A″ (∥ b)", "relative_intensity": 0, "raman_active": true, "kinetic_energy": "O 65%, P 35%", "motion": "stretches P–O antisymmetrically"}], "all_absorbing_lines_cm-1": [84, 90, 98, 100, 106, 114, 127, 135, 145, 154, 167, 167, 168, 171, 173, 179, 180, 192, 193, 204, 205, 209, 213, 215, 222, 231, 234, 241, 244, 254, 258, 263, 267, 268, 269, 277, 279, 290, 297, 315, 316, 325, 330, 338, 344, 348, 356, 361, 364, 364, 365, 378, 406, 409, 415, 423, 424, 430, 431, 437, 446, 463, 466, 504, 510, 511, 515, 520, 522, 529, 532, 535, 543, 547, 555, 610, 629, 637, 652, 654, 673, 894, 897, 910, 914, 928, 935, 953, 959, 964, 976, 976, 990, 992, 995, 1033, 1062, 1074, 1074, 1087, 1125, 1125, 1139, 1184, 1186], "their_relative_intensities": [0, 0, 0, 0, 0, 1, 0, 0, 1, 2, 2, 0, 1, 0, 0, 2, 0, 0, 2, 0, 0, 2, 0, 0, 0, 0, 4, 14, 1, 0, 2, 2, 0, 0, 8, 21, 0, 14, 1, 4, 18, 5, 55, 5, 26, 1, 6, 24, 3, 71, 19, 16, 2, 2, 0, 1, 2, 0, 1, 1, 1, 1, 0, 0, 0, 0, 0, 0, 0, 0, 0, 1, 1, 2, 6, 19, 2, 1, 0, 0, 0, 100, 51, 78, 4, 37, 14, 82, 9, 2, 25, 3, 9, 31, 9, 13, 33, 14, 9, 13, 36, 1, 15, 65, 0]}, "ground_state": {"method": "r²SCAN+U", "program": "dft", "energy_above_hull_meV_per_atom": 24, "magnetic_order": "ferromagnetic"}, "notes_on_the_results": {"notes": ["Perturbation theory here doesn't take r²SCAN+U with spin, so the crystal was relaxed again in PBEsol+U, with a U of 3.9 eV on Mn. These results are for that crystal, and the structure that is given is the one from which it began. The new cell is 0.4% larger, and its gap on the k-mesh is 1.07 eV.", "The second strongest line, at 953 cm⁻¹, is 82% as strong as the strongest, so a small error could make them change places.", "The Born charges, as means over directions and each element's atoms, are 2.36 for Mg, 3.52 for Mn, 5.47 for Ti, 4.30 for P and −2.02 for O.", "The remaining notes are on the crystal's structure and ground state.", "The crystal's relaxation began in space group R3c with 36 atoms in the primitive cell, and didn't keep that symmetry."]}, "run_times": {"this_property": ["PBEsol+U single point, 2 runs (36 atoms, 24 k-points, spin-polarised): 38 to 48 s each on 4 vCPUs (AMD EPYC).", "PBEsol+U search for the lowest filling of the orbitals (36 atoms, 6 k-points, spin-polarised, light settings): 14 s on 4 vCPUs (AMD EPYC).", "PBEsol+U relaxation, 2 runs (36 atoms, spin-polarised): 2.6 min (105 k-points, 2 steps) and 6.4 min (24 k-points, 13 steps) on 16 vCPUs (Intel Xeon).", "PBEsol+U single point with band energies, 2 runs (36 atoms, 105 k-points, spin-polarised): 73 s (bands at 25 k-points) and 92 s (bands at 74 k-points) on 16 vCPUs (AMD EPYC).", "PBEsol+U DFPT Γ-point phonons, permittivity and Born charges with their ground state (36 atoms, 60 k-points, 96-point k-mesh for the field's response in a reduced basis, spin-polarised): 2.1 h on 16 vCPUs (AMD EPYC).", "Together these used 37 vCPU-hours."]}}